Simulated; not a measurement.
{"property": "adsorption energy", "adsorbate": "C4F6", "adsorbate_name": "hexafluorobutadiene", "adsorbate_formula": "C4F6", "surface": "bare Rh(111)", "series": ["Adsorption of the fluorocarbons on bare Rh(111), changing the carbon frame", "Adsorption of C4F6 on the close-packed faces of bare metals, changing the metal"], "definition": "The energy of the slab with one adsorbate, less those of the relaxed clean slab and the free adsorbate, so that a negative one means binding. It has no zero-point, thermal or spin–orbit term.", "method": "Plane-wave PAW DFT, with a dipole correction and Gaussian smearing of 0.2 eV, extrapolated to none. r²SCAN+rVV10 relaxed the slabs at a cutoff of 570 eV with a shifted 2×2 mesh, and their energies are single points with a Γ-centred 3×3 mesh. rev-vdW-DF2 and vdW-DF2 each relaxed the lowest structure and its references again, with no search of its own (so a looser form may be lower in it) and with the slab scaled to its own lattice, at 510 eV (570 for vdW-DF2). The free adsorbate is in a box, at Γ with 0.01 eV of smearing, relaxed from a conformer that the learned potential OrbMol chose. The DFT code's cutoffs are the middle of a smooth edge, and its single points have its search for lower electronic states. The slab's runs have no spin, though r²SCAN+rVV10 would lower the clean one's free energy at this smearing by 0.10 eV by making it magnetic, which is probably an artefact.", "slab": "The slab was cut from the bulk crystal, with 4 atomic layers. The lowest 2 are held at the bulk's places. Its cell has 64 Rh, and one adsorbate on one side, which is 1.01 per nm².", "search": "The learned potential PET-MAD with D3 and another learned potential proposed poses from 240 starts and 62 further moves. DFT took a few steps in 6 trials, and went on to relax 2. The search was for the whole molecule, and didn't look for its reactions, whose products may lie much lower. Starts were put in contact, so a barrier may lie between the gas and a structure here.", "known_errors": "Against 16 measured energies of NH₃ and small organic molecules on Cu, Ag, Au and Pt, r²SCAN+rVV10 failed our check. It missed them by 0.22 eV on average (31% of their mean), always binding too strongly, and changes between like cases by 0.22 eV (42%). The other methods' errors in the energies were 11% in rev-vdW-DF2, 34% in vdW-DF2 and 55% in RPBE (4 cases). None of those adsorbates had F. Against the RPA on its own structures, on Cu, Ru, Mo and TiN, r²SCAN+rVV10 bound molecules more strongly by 0.42 eV on average (44%, in 38 cases), and atoms and radicals by 0.45 eV (12%, in 17). rev-vdW-DF2 did so by 21% and 13%. In 70 random cases, two searches that were at least as thorough as this one differed by over 0.05 eV in five (by up to 1.2 eV, or about 50%), and in a sixth only one of them found a minimum with the molecule whole. So a lower structure is missed in a few per cent or more. In 25 cases, 1.3 to 2 times the area moved the energy by 0.02 eV on average (1%), and 0.19 at most. On ten metallic faces two more held layers moved CO's and O's energies by 0.06 eV on average (2%), and by 0.13 at most.", "adsorption_energy_eV": {"r²SCAN+rVV10": -3.32, "rev-vdW-DF2": -2.73, "vdW-DF2": -1.57}, "agreement": "The 3 functionals agree on the sign. They span 1.75 eV, or 53% of r²SCAN+rVV10's value.", "log10_of_the_desorption_rate_per_s": {"about": "Only an estimate, which takes the binding energy for the barrier. Its prefactor of 1e16 per second is assumed, and could be off by two or three powers of ten. Each 0.1 eV of error in the energy is about another, and r²SCAN+rVV10 mostly binds too strongly, so the true rate is probably higher, and may lie outside the range. A reaction may come first.", "150 °C": {"r²SCAN+rVV10": -24, "range_over_the_functionals": [-24, -3]}, "300 °C": {"r²SCAN+rVV10": -13, "range_over_the_functionals": [-13, 2]}}, "in_r²SCAN+rVV10": {"geometry": {"about": "A bond here is a distance within 0.4 Å of the sum of two covalent radii, or 0.3 Å with H.", "binding": "4 of its C are each bonded to 1 Rh of the surface.", "bonds_to_the_surface": {"adsorbate C (which had bonds to 1 C and 2 F) to surface Rh": {"ang": [2.02, 2.02], "bond_index_ICOBI": [0.67, 0.67]}, "adsorbate C (which had bonds to 2 C and 1 F) to surface Rh": {"ang": [2.07, 2.07], "bond_index_ICOBI": [0.61, 0.61]}}, "height_of_its_lowest_C_over_the_outermost_Rh_ang": 1.98, "its_most_changed_bonds_free_and_adsorbed_ang": {"C–C": [[1.333, 1.512], [1.333, 1.511], [1.437, 1.498]], "C–F": [[1.308, 1.408], [1.309, 1.408], [1.312, 1.349], [1.312, 1.349]]}, "largest_move_in_the_slab_but_for_H_ang": {"Rh": 0.12}, "shortest_distance_to_its_periodic_images_ang": 4.84}, "parts_of_the_energy_eV": {"straining_the_slab": 0.17, "straining_the_adsorbate": 6.65, "between_its_periodic_images_without_the_slab": 0.0, "joining_the_two_in_those_shapes": -10.14}, "rVV10's_term_within_the_whole_eV": -0.73, "bader_charges_e": {"net_on_the_adsorbate's_atoms": -0.75, "at_its_closest_bonds_before_and_after": {"adsorbate C (which had bonds to 1 C and 2 F)": [1.26, 1.05], "adsorbate C (which had bonds to 2 C and 1 F)": [0.71, 0.51], "surface Rh": [-0.06, 0.07]}}, "dipole_of_the_free_adsorbate_debye": 1.0, "work_function_clean_and_covered_eV": [5.23, 6.03], "d_band_centre_of_the_clean_site_from_the_fermi_level_eV": {"Rh": -1.91}, "other_relaxed_structures": [{"binding": "4 of its C are each bonded to 1 Rh of the surface; 1 of its F is bonded to 1 Rh of the surface.", "closest_bonds": ["adsorbate C (which had bonds to 1 C and 2 F) to surface Rh, 2.04 Å", "adsorbate C (which had bonds to 1 C and 2 F) to surface Rh, 2.05 Å"], "energy_from_the_same_zero_eV": -2.83}], "structure": {"about": "In Å, from the slab's nearest atom, with z along the outward normal.", "cell_ang": [[10.714, 0.0, 0.0], [-5.357, 9.279, 0.0], [0.0, 0.0, 27.0]], "adsorbate": ["F 1.80 -0.05 2.20", "C 0.52 0.46 1.90", "F -0.29 -0.08 2.83", "C 0.63 1.97 1.90", "F 1.52 2.42 2.86", "C -0.69 2.69 1.90", "F -1.58 2.24 2.85", "C -0.58 4.19 1.90", "F -1.86 4.70 2.20", "F 0.22 4.73 2.84"], "nearest_atoms_of_the_slab": ["Rh 0.00 0.00 0.00", "Rh -0.03 4.67 0.01", "Rh -1.36 2.34 -0.03", "Rh 1.34 2.34 -0.01", "Rh -2.72 4.67 -0.10", "Rh 2.69 0.01 -0.09", "Rh 1.31 -2.31 -0.12", "Rh -1.35 6.99 -0.12", "Rh -2.69 0.01 -0.10", "Rh 2.66 4.66 -0.10", "Rh -1.36 -2.30 -0.11", "Rh -4.04 2.33 -0.11", "Rh 1.32 6.98 -0.11", "Rh 4.01 2.34 -0.11"]}}, "as_the_other_functionals_relaxed_it": {"rev-vdW-DF2": {"lattice_longer_by_percent": 0.6, "bond_from_its_C_to_Rh_ang": 2.04}, "vdW-DF2": {"lattice_longer_by_percent": 4.3, "bond_from_its_C_to_Rh_ang": 2.08}}, "orbital_levels_from_the_vacuum_eV": {"about": "An empty level within 1.2 eV of the vacuum is left out.", "r²SCAN+rVV10": {"free_adsorbate": {"highest_filled": -6.39, "lowest_empty": -1.8}}}, "runs_below": "They are those on the slab with its adsorbate, and any that ran out of memory. The references' had like inputs, and are left out with their warnings. The first steps were stopped after six on purpose, which the DFT code can call a failure.", "run_times": ["relaxations with a learned potential, and not DFT (74 atoms): 28 s on one shared H100.", "search for poses with the learned potential PET-MAD-S 1.6.0 and D3 (74 atoms): 1,026 s on 16 vCPUs (AMD EPYC).", "r²SCAN+rVV10 first steps from several poses in the DFT code, 2 runs (74 atoms): 588 to 995 s each on 8 vCPUs (Intel Xeon).", "r²SCAN+rVV10 single point, 2 runs (74 atoms): 543 to 705 s each on 8 vCPUs (AMD EPYC, Intel Xeon).", "rev-vdW-DF2 relaxation (74 atoms): 253 s on 8 vCPUs (AMD EPYC).", "rev-vdW-DF2 single point (74 atoms): 89 s on 8 vCPUs (AMD EPYC).", "vdW-DF2 relaxation (74 atoms): 597 s on 8 vCPUs (Intel Xeon).", "vdW-DF2 single point (74 atoms): 90 s on 8 vCPUs (AMD EPYC)."]}